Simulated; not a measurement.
{"step": "SiH3N(CH3)2* → N(CH3)2* + SiH3*", "face": "W(110)", "about": "Part of a network of reactions for the thermal atomic layer deposition of W on itself. The slab was cut from the crystal at rev-vdW-DF2's lattice (a = 3.172 Å), and is 6.7 Å thick, with its lowest 50% of atoms held. In rev-vdW-DF2's tests of this slab with Cl, CO and an adatom, a finer k-mesh than the energies' moved an energy of adsorption by up to 0.04 eV (2.1%), a wider cell (where the site was the same) by 0.010 eV (0.5%), and more held layers by 0.02 eV (0.8%), where the percentages are of those energies' mean size.", "method": "Plane-wave PAW DFT in our DFT code. rev-vdW-DF2 made the structures and vibrations, from starts that learned potentials proposed, and r²SCAN+rVV10, optB88-vdW and RPBE are single points on those structures. optB88-vdW is close kin to rev-vdW-DF2, so their agreement shows little, and RPBE has no dispersion, so it binds large fragments too weakly. A star marks what is adsorbed. Each fragment is alone in its cell on a clean face, where a film that grows is crowded and rough. Energies are electronic, with no zero-point energy unless they say so. The slab is W64, with its lowest 32 atoms held, in a cell of 1.14 nm² by 25 Å, with a dipole correction. Its k-mesh is 3×3 for structures and 3×3 for energies, which are extrapolated from a Gaussian smearing of 0.2 eV. Each energy had a search for lower electronic states. rev-vdW-DF2's also tested for a magnet, and the other methods have spin only where it found one. Wavenumbers are with the slab held still, so by the reduced mass the stretch of a bond to one of its atoms is too low, by up to about half where that atom is much the lighter. Reactants and products are each at their lowest found, and apart, from runs that aren't among those timed here. For a metal complex that any cycle doses, a whole silane, H2, O2, O3 and N2O, that is only among the forms in which it lands from the gas. Free molecules and solids were relaxed in rev-vdW-DF2 too, in cells and meshes of their own, and each method has one cutoff for them and the slab. Atoms count as bonded within 1.22 times the sum of their covalent radii plus 0.1 Å, and hollows of different stacking aren't told apart.", "search": "The learned potential PET-MAD began 18 scans and 40 guesses with the bonds half made, and refined the lowest, which it also tried at 24 other places. Another learned potential climbed from 32 copies of the lowest tops. DFT tried 1 of the lowest paths, and a lower one may exist. Moves between sites and conformers are taken to be faster than the step. One calculator jumped between all these structures, which is the likely cause of any warning on its trajectory's energy.", "known_errors": ["Against 15 barriers of small molecules on Ru, Rh, Ir and NiAl, derived from measurements (three are those of functionals that match molecular beams, one of them RPBE), the mean absolute error was 0.41 eV (46% of the mean size) in rev-vdW-DF2, 0.50 (55%) in r²SCAN+rVV10, 0.35 (39%) in optB88-vdW and 0.16 (18%) in RPBE. On average rev-vdW-DF2 put the 7 from the gas 0.56 eV (77%) too low, the 5 splittings on the surface 0.29 eV (31%) too low and the 3 recombinations 0.28 eV (22%) too high. In rev-vdW-DF2, 29 differences between them of over 0.2 eV (0.87 on average) were 58% off, and 86% had the right sign. So rev-vdW-DF2 missed our pass mark (0.2 eV and 25%, with differences under 50% off and 85% right in sign). RPBE met it. Trends between faces are barely tested. No measured case had a halogen, a precursor or a large ligand, or was on Mo or a silicide.", "A random 162 steps were searched again on PET-MAD alone, about three times as hard and from another seed. In rev-vdW-DF2 its top was over 0.1 eV lower (about 14% of a typical barrier) in 24, and that much higher in 11. Only 10 of the lower ones were converged saddles that lead to the products, and those were at most 0.5 eV lower.", "As a test of the program alone, VASP made r²SCAN+rVV10 single points on the same structures for 1099 steps of smaller fragments without spin. Its barriers differed from our DFT code's by a mean 0.004 eV (0.6% of their mean size), and by at most 0.03."], "outcome": "The top is a saddle that was converged on DFT's forces, with a negative curvature along its mode. DFT relaxations from its two sides gave the structures before and after it. Those could stop at 0.05 eV/Å, so either may be a shelf and no true minimum.", "top_above_the_reactants_eV": {"rev-vdW-DF2": 0.47, "r²SCAN+rVV10": 0.51, "optB88-vdW": 0.48, "RPBE": 0.44, "range": "0.07 eV, 15% of their mean size (0.04 eV without RPBE)"}, "top_above_the_free_molecule_eV": {"rev-vdW-DF2": -2.81, "r²SCAN+rVV10": -3.26, "optB88-vdW": -2.63, "RPBE": -1.61, "range": "1.65 eV, 64% of their mean size (0.63 eV without RPBE)", "signs": "agree"}, "reaction_energy_eV": {"rev-vdW-DF2": -0.17, "r²SCAN+rVV10": -0.21, "optB88-vdW": -0.14, "RPBE": -0.14, "range": "0.07 eV, 42% of their mean size (0.07 eV without RPBE)", "signs": "agree"}, "rates": {"about": "By transition-state theory, at kT/h over the highest in free energy of the top and the two sides, with no tunnelling, diffusion or count of equivalent paths. Where two fragments meet, a constant is per site, and is to be multiplied by both coverages. The adsorbate's atoms vibrate harmonically on a rigid slab, with imaginary modes and those under 50 cm⁻¹ raised to that, which understates the entropy of what is loosely bound.", "°C": [200, 300, 400], "forward": {"rev-vdW-DF2_zero_point_change_to_the_top_eV": -0.07, "rev-vdW-DF2_prefactor_over_the_top_at_300_°C_per_s": "2.2e+13", "log10_rate_constant_per_s": {"rev-vdW-DF2": [9.0, 9.9, 10.4], "r²SCAN+rVV10": [8.6, 9.5, 10.1], "optB88-vdW": [8.9, 9.7, 10.3], "RPBE": [9.3, 10.1, 10.6], "range": [0.7, 0.6, 0.5], "range_without_RPBE": [0.4, 0.4, 0.3]}}, "backward": {"rev-vdW-DF2_zero_point_change_to_the_top_eV": 0.03, "rev-vdW-DF2_prefactor_over_the_top_at_300_°C_per_s": "7.8e+12", "log10_rate_constant_per_s": {"rev-vdW-DF2": [5.8, 7.0, 7.9], "r²SCAN+rVV10": [5.0, 6.4, 7.3], "optB88-vdW": [6.0, 7.2, 8.0], "RPBE": [6.4, 7.5, 8.3], "range": [1.4, 1.1, 1.0], "range_without_RPBE": [1.0, 0.8, 0.7]}}, "from_the_gas": {"about": "Of an ideal gas that is trapped at every collision, and then either leaves or takes this step, on 15 sites a nm².", "collisions_per_site_and_s_at_10_Pa": [9300.0, 8500.0, 7800.0], "log10_chance_per_collision": {"rev-vdW-DF2": [0.0, 0.0, 0.0], "r²SCAN+rVV10": [0.0, 0.0, 0.0], "optB88-vdW": [0.0, 0.0, 0.0], "RPBE": [0.0, 0.0, 0.0], "range": [0.0, 0.0, 0.0], "range_without_RPBE": [0.0, 0.0, 0.0]}}}, "in_rev-vdW-DF2": {"apart": {"SiH3N(CH3)2*": "N to 1 W; Si to 3 W; H to 1 W (×2)", "N(CH3)2*": "N to 2 W", "SiH3*": "Si to 3 W; H to 1 W (×2)"}, "along_the_path": {"before": {"eV_against_the_top_on_the_structures_mesh": -0.48, "parting_N5–Si10_Å": 1.86, "bonded": "N to 1 W; Si to 3 W; H to 1 W (×2)"}, "top": {"eV_against_the_top_on_the_structures_mesh": 0.0, "parting_N5–Si10_Å": 2.57, "bonded": "N to 1 W; Si to 4 W; H to 1 W (×2)"}, "after": {"eV_against_the_top_on_the_structures_mesh": -0.11, "parting_N5–Si10_Å": 3.31, "bonded": "N to 1 W; Si to 3 W; H to 1 W (×2)"}}, "at_the_top": {"bonds_to_the_slab_Å": {"N5–W(s)": [2.06], "Si10–W(s)": [2.49, 2.49, 2.83, 2.93], "H11–W(s)": [1.82], "H13–W(s)": [1.82]}, "own_bonds_Å": {"C1–N5": 1.47, "N5–C6": 1.47, "Si10–H11": 1.75, "Si10–H12": 1.49, "Si10–H13": 1.75}, "bader_charge_e": -0.85, "bader_charges_e": {"C1": 0.31, "N5": -1.09, "C6": 0.31, "Si10": 1.2}, "work_function_eV": {"clean": 5.02, "with_it": 4.32}, "d_band_centre_of_the_bonded_atoms_when_clean_eV": 0.0, "largest_move_of_a_slab_atom_Å": 0.26, "wavenumbers_cm-1": "160i 80 89 130 171 188 240 279 289 309 364 449 461 514 579 668 912 962 1001 1027 1047 1094 1103 1188 1368 1390 1398 1416 1417 1434 1615 1627 2139 2870 2874 2923 2925 2989 2990", "structure_Å": "C1 0.00 0.00 3.12; H2 0.26 0.94 2.61; H3 0.94 -0.56 3.31; H4 -0.46 0.24 4.10; N5 -0.92 -0.81 2.31; C6 -1.37 -1.94 3.12; H7 -2.17 -2.50 2.61; H8 -1.75 -1.59 4.10; H9 -0.53 -2.64 3.31; Si10 -2.99 0.66 1.90; H11 -3.75 -0.91 1.84; H12 -3.09 0.73 3.39; H13 -1.76 1.90 1.84; W(s) -1.01 -0.74 0.26; W(s) -3.82 -0.75 0.03; W(s) -4.73 1.89 0.04; W(s) -1.94 1.92 0.03"}}, "doubts": ["Some of these results are doubtful; see the notes after them."], "notes_on_the_results": {"doubts": ["On PET-MAD the molecule broke as it landed in 42 of 112 tries, so it probably also has a faster way to split than this one."]}, "run_times": ["a search for a fragment's poses with the learned potential PET-MAD (77 atoms): 830 s on 16 vCPUs (Intel Xeon).", "a search for a step's saddles with the learned potential PET-MAD (77 atoms): 824 s on 16 vCPUs (AMD EPYC).", "rev-vdW-DF2 search for a saddle and its ends in our DFT code, with the learned potential PET-MAD choosing the steps (77 atoms): 511 s on 16 vCPUs (AMD EPYC).", "rev-vdW-DF2 relaxation of a slab in our DFT code (64 atoms): 78 s on 16 vCPUs (Intel Xeon).", "rev-vdW-DF2 single point on a slab in our DFT code, with a search for lower electronic states, 3 runs (64 to 77 atoms): 122 to 325 s each on 16 vCPUs (AMD EPYC, Intel Xeon).", "r²SCAN+rVV10 single point on a slab in our DFT code, with a search for lower electronic states, 2 runs (64 to 77 atoms): 151 to 154 s each on 16 vCPUs (AMD EPYC).", "optB88-vdW single point on a slab in our DFT code, with a search for lower electronic states, 2 runs (64 to 77 atoms): 45 to 74 s each on 16 vCPUs (AMD EPYC).", "RPBE single point on a slab in our DFT code, with a search for lower electronic states, 2 runs (64 to 77 atoms): 29 to 50 s each on 16 vCPUs (AMD EPYC).", "searches for saddles and their ends with a learned potential, and not DFT (77 atoms): 21 s on one shared H100.", "rev-vdW-DF2 force constants of an adsorbate by finite differences in our DFT code, 3 runs (77 atoms): 670 to 3,231 s each on 16 vCPUs (AMD EPYC, Intel Xeon)."]}